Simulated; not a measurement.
{"material": "amorphous La₂O₃ on 4H-SiC", "family": "amorphous insulators on GaN and silicon carbide", "design": {"channel": "4H-SiC", "host": "La", "guest": null, "share": 0.2, "nitrogen": 0}, "what": "one periodic stack of amorphous La₂O₃ and 4H-SiC(0001), with two interfaces", "formula": "La34C120H24O63Si120", "method": "Quenched from the melt with the learned potential PET-MAD, and partly relaxed in r²SCAN with the channel's inner planes held. The barriers use this stack's line-up, HSE06 edges for the channel, and dielectric-dependent PBE0 edges for the vibrating glass. The channel is two mirrored halves, whose backs are capped with hydrogen and face each other across a gap.", "check_against_measurements": {"summary": "Barriers for holes were compared with 18 photoemission values from three groups, mostly of simple oxides on GaN. A change of insulator within one group's values was 0.63 eV off, against 1.03 eV for predicting no change, but among the metal oxides alone it was hardly better than predicting no change. Barriers for electrons failed the same check (1.6 eV off, no better than no change), and oxynitrides, the interface's own dipole and the other properties are unchecked.", "properties": {"barrier for holes": {"bar": "missed, with an error in a change of 0.63 eV, where 0.5 was allowed and predicting no change gives 1.03", "least_change_taken_as_resolved": "0.65 eV"}}, "failed": {"barrier for electrons": "an error in a change of 1.63 eV, against a bar of 0.50 and 1.60 for predicting no change"}}, "caveats": ["The hybrid's gaps of these glasses can miss those of real films by about 2 eV either way. Silica's is 9.9 eV against a measured 8.9 (Afanas'ev and Stesmans, 2000), and MgO's barriers on GaN are 2.3 eV for holes and 0.1 for electrons, against a measured 1.2 and 2.8 (Supardan and colleagues, 2019)."], "caution": "Some of these results are doubtful; see the notes after them.", "quench_ps": 14.1, "barriers_ev": {"electrons": -0.285, "holes": 2.214}, "r2scan_gap_at_one_k_point_ev": 1.116, "largest_force_left_ev_angstrom": 0.17, "structure_from_learned_potential": {"lattice_angstrom": [[9.228, 5.328, 0.0], [-9.228, 5.328, 0.0], [0.0, 0.0, 46.493]], "sites_fractional": [["Si", 0.0023, 0.5066, 0.5913], ["Si", 0.1699, 0.8391, 0.5887], ["Si", 0.0065, 0.0066, 0.5895], ["Si", 0.171, 0.3353, 0.591], ["Si", 0.3286, 0.6687, 0.5893], ["Si", 0.3429, 0.1694, 0.5885], ["Si", 0.5024, 0.5018, 0.5899], ["Si", 0.6652, 0.8337, 0.591], ["Si", 0.4999, 0.0003, 0.5846], ["Si", 0.6696, 0.334, 0.5899], ["Si", 0.835, 0.6706, 0.5921], ["Si", 0.8308, 0.1634, 0.5901], ["C", 0.1652, 0.6693, 0.5753], ["C", 0.3353, 0.0017, 0.5739], ["C", 0.1736, 0.1713, 0.5759], ["C", 0.3346, 0.5028, 0.5765], ["C", 0.4998, 0.8323, 0.5756], ["C", 0.5057, 0.3377, 0.5754], ["C", 0.6685, 0.6694, 0.5768], ["C", 0.8337, 0.9995, 0.5764], ["C", 0.6685, 0.1683, 0.5751], ["C", 0.8347, 0.5032, 0.5771], ["C", 0.0005, 0.8359, 0.5764], ["C", 0.0006, 0.3348, 0.5778], ["Si", 0.1657, 0.6665, 0.5353], ["Si", 0.3334, 0.0001, 0.5342], ["Si", 0.1678, 0.1678, 0.5355], ["Si", 0.3333, 0.5001, 0.5358], ["Si", 0.5, 0.8328, 0.535], ["Si", 0.5012, 0.3346, 0.5353], ["Si", 0.6674, 0.6673, 0.536], ["Si", 0.8333, 0.9996, 0.5358], ["Si", 0.6671, 0.1671, 0.5348], ["Si", 0.8336, 0.501, 0.5361], ["Si", 0.9993, 0.8332, 0.5358], ["Si", 0.0002, 0.3337, 0.5363], ["C", 0.1667, 0.5, 0.5218], ["C", 0.3333, 0.8333, 0.5218], ["C", 0.1667, 1.0, 0.5218], ["C", 0.3333, 0.3333, 0.5218], ["C", 0.5, 0.6667, 0.5218], ["C", 0.5, 0.1667, 0.5218], ["C", 0.6667, 0.5, 0.5218], ["C", 0.8333, 0.8333, 0.5218], ["C", 0.6667, 1.0, 0.5218], ["C", 0.8333, 0.3333, 0.5218], ["C", 0.0, 0.6667, 0.5218], ["C", 0.0, 0.1667, 0.5218], ["Si", 0.1667, 0.5, 0.4811], ["Si", 0.3333, 0.8333, 0.4811], ["Si", 0.1667, 1.0, 0.4811], ["Si", 0.3333, 0.3333, 0.4811], ["Si", 0.5, 0.6667, 0.4811], ["Si", 0.5, 0.1667, 0.4811], ["Si", 0.6667, 0.5, 0.4811], ["Si", 0.8333, 0.8333, 0.4811], ["Si", 0.6667, 1.0, 0.4811], ["Si", 0.8333, 0.3333, 0.4811], ["Si", 0.0, 0.6667, 0.4811], ["Si", 0.0, 0.1667, 0.4811], ["C", 0.1667, 0.6667, 0.4676], ["C", 0.3333, 0.0, 0.4676], ["C", 0.1667, 0.1667, 0.4676], ["C", 0.3333, 0.5, 0.4676], ["C", 0.5, 0.8333, 0.4676], ["C", 0.5, 0.3333, 0.4676], ["C", 0.6667, 0.6667, 0.4676], ["C", 0.8333, 0.0, 0.4676], ["C", 0.6667, 0.1667, 0.4676], ["C", 0.8333, 0.5, 0.4676], ["C", 0.0, 0.8333, 0.4676], ["C", 0.0, 0.3333, 0.4676], ["Si", 0.1667, 0.6667, 0.4269], ["Si", 0.3333, 0.0, 0.4269], ["Si", 0.1667, 0.1667, 0.4269], ["Si", 0.3333, 0.5, 0.4269], ["Si", 0.5, 0.8333, 0.4269], ["Si", 0.5, 0.3333, 0.4269], ["Si", 0.6667, 0.6667, 0.4269], ["Si", 0.8333, 0.0, 0.4269], ["Si", 0.6667, 0.1667, 0.4269], ["Si", 0.8333, 0.5, 0.4269], ["Si", 0.0, 0.8333, 0.4269], ["Si", 0.0, 0.3333, 0.4269], ["C", 1.0, 0.5, 0.4135], ["C", 0.1667, 0.8333, 0.4135], ["C", 0.0, 0.0, 0.4135], ["C", 0.1667, 0.3333, 0.4135], ["C", 0.3333, 0.6667, 0.4135], ["C", 0.3333, 0.1667, 0.4135], ["C", 0.5, 0.5, 0.4135], ["C", 0.6667, 0.8333, 0.4135], ["C", 0.5, 1.0, 0.4135], ["C", 0.6667, 0.3333, 0.4135], ["C", 0.8333, 0.6667, 0.4135], ["C", 0.8333, 0.1667, 0.4135], ["Si", 1.0, 0.5, 0.3728], ["Si", 0.1667, 0.8333, 0.3728], ["Si", 0.0, 0.0, 0.3728], ["Si", 0.1667, 0.3333, 0.3728], ["Si", 0.3333, 0.6667, 0.3728], ["Si", 0.3333, 0.1667, 0.3728], ["Si", 0.5, 0.5, 0.3728], ["Si", 0.6667, 0.8333, 0.3728], ["Si", 0.5, 1.0, 0.3728], ["Si", 0.6667, 0.3333, 0.3728], ["Si", 0.8333, 0.6667, 0.3728], ["Si", 0.8333, 0.1667, 0.3728], ["C", 0.1667, 0.6667, 0.3592], ["C", 0.3333, 0.0, 0.3592], ["C", 0.1667, 0.1667, 0.3592], ["C", 0.3333, 0.5, 0.3592], ["C", 0.5, 0.8333, 0.3592], ["C", 0.5, 0.3333, 0.3592], ["C", 0.6667, 0.6667, 0.3592], ["C", 0.8333, 0.0, 0.3592], ["C", 0.6667, 0.1667, 0.3592], ["C", 0.8333, 0.5, 0.3592], ["C", 0.0, 0.8333, 0.3592], ["C", 0.0, 0.3333, 0.3592], ["H", 0.1667, 0.6667, 0.3362], ["H", 0.3333, 0.0, 0.3362], ["H", 0.1667, 0.1667, 0.3362], ["H", 0.3333, 0.5, 0.3362], ["H", 0.5, 0.8333, 0.3362], ["H", 0.5, 0.3333, 0.3362], ["H", 0.6667, 0.6667, 0.3362], ["H", 0.8333, 0.0, 0.3362], ["H", 0.6667, 0.1667, 0.3362], ["H", 0.8333, 0.5, 0.3362], ["H", 0.0, 0.8333, 0.3362], ["H", 0.0, 0.3333, 0.3362], ["Si", 0.9934, 0.4982, 0.0005], ["Si", 0.1614, 0.8308, 0.9997], ["Si", 0.9984, 0.0028, 0.9988], ["Si", 0.1652, 0.3377, 0.9999], ["Si", 0.3326, 0.6685, 0.9986], ["Si", 0.3331, 0.1638, 0.9992], ["Si", 0.4969, 0.4931, 0.0005], ["Si", 0.6673, 0.8314, 0.9997], ["Si", 0.5113, 0.0012, 0.0001], ["Si", 0.6627, 0.3289, 0.9999], ["Si", 0.8295, 0.662, 0.9989], ["Si", 0.8367, 0.1731, 0.0017], ["C", 0.1648, 0.666, 0.0127], ["C", 0.3353, 0.997, 0.012], ["C", 0.1667, 0.168, 0.0123], ["C", 0.3334, 0.5022, 0.013], ["C", 0.5005, 0.8309, 0.0132], ["C", 0.4967, 0.3285, 0.0139], ["C", 0.6646, 0.6636, 0.013], ["C", 0.8326, 0.0005, 0.0132], ["C", 0.6681, 0.1678, 0.0147], ["C", 0.8284, 0.4978, 0.0138], ["C", 0.9964, 0.8335, 0.0125], ["C", 0.0021, 0.3374, 0.0147], ["Si", 0.1666, 0.6666, 0.0538], ["Si", 0.3339, 0.9995, 0.0536], ["Si", 0.1667, 0.1669, 0.0536], ["Si", 0.3333, 0.5007, 0.0539], ["Si", 0.5, 0.8326, 0.054], ["Si", 0.4993, 0.3323, 0.0542], ["Si", 0.6664, 0.6661, 0.0539], ["Si", 0.8333, 0.9998, 0.054], ["Si", 0.6667, 0.167, 0.0546], ["Si", 0.8323, 0.4996, 0.0542], ["Si", 0.9991, 0.8333, 0.0537], ["Si", 0.0006, 0.3343, 0.0547], ["C", 0.1667, 0.5, 0.0676], ["C", 0.3333, 0.8333, 0.0676], ["C", 0.1667, 1.0, 0.0676], ["C", 0.3333, 0.3333, 0.0676], ["C", 0.5, 0.6667, 0.0676], ["C", 0.5, 0.1667, 0.0676], ["C", 0.6667, 0.5, 0.0676], ["C", 0.8333, 0.8333, 0.0676], ["C", 0.6667, 1.0, 0.0676], ["C", 0.8333, 0.3333, 0.0676], ["C", 0.0, 0.6667, 0.0676], ["C", 0.0, 0.1667, 0.0676], ["Si", 0.1667, 0.5, 0.1083], ["Si", 0.3333, 0.8333, 0.1083], ["Si", 0.1667, 1.0, 0.1083], ["Si", 0.3333, 0.3333, 0.1083], ["Si", 0.5, 0.6667, 0.1083], ["Si", 0.5, 0.1667, 0.1083], ["Si", 0.6667, 0.5, 0.1083], ["Si", 0.8333, 0.8333, 0.1083], ["Si", 0.6667, 1.0, 0.1083], ["Si", 0.8333, 0.3333, 0.1083], ["Si", 0.0, 0.6667, 0.1083], ["Si", 0.0, 0.1667, 0.1083], ["C", 0.1667, 0.6667, 0.1219], ["C", 0.3333, 0.0, 0.1219], ["C", 0.1667, 0.1667, 0.1219], ["C", 0.3333, 0.5, 0.1219], ["C", 0.5, 0.8333, 0.1219], ["C", 0.5, 0.3333, 0.1219], ["C", 0.6667, 0.6667, 0.1219], ["C", 0.8333, 0.0, 0.1219], ["C", 0.6667, 0.1667, 0.1219], ["C", 0.8333, 0.5, 0.1219], ["C", 0.0, 0.8333, 0.1219], ["C", 0.0, 0.3333, 0.1219], ["Si", 0.1667, 0.6667, 0.1625], ["Si", 0.3333, 0.0, 0.1625], ["Si", 0.1667, 0.1667, 0.1625], ["Si", 0.3333, 0.5, 0.1625], ["Si", 0.5, 0.8333, 0.1625], ["Si", 0.5, 0.3333, 0.1625], ["Si", 0.6667, 0.6667, 0.1625], ["Si", 0.8333, 0.0, 0.1625], ["Si", 0.6667, 0.1667, 0.1625], ["Si", 0.8333, 0.5, 0.1625], ["Si", 0.0, 0.8333, 0.1625], ["Si", 0.0, 0.3333, 0.1625], ["C", 1.0, 0.5, 0.1759], ["C", 0.1667, 0.8333, 0.1759], ["C", 0.0, 0.0, 0.1759], ["C", 0.1667, 0.3333, 0.1759], ["C", 0.3333, 0.6667, 0.1759], ["C", 0.3333, 0.1667, 0.1759], ["C", 0.5, 0.5, 0.1759], ["C", 0.6667, 0.8333, 0.1759], ["C", 0.5, 1.0, 0.1759], ["C", 0.6667, 0.3333, 0.1759], ["C", 0.8333, 0.6667, 0.1759], ["C", 0.8333, 0.1667, 0.1759], ["Si", 1.0, 0.5, 0.2166], ["Si", 0.1667, 0.8333, 0.2166], ["Si", 0.0, 0.0, 0.2166], ["Si", 0.1667, 0.3333, 0.2166], ["Si", 0.3333, 0.6667, 0.2166], ["Si", 0.3333, 0.1667, 0.2166], ["Si", 0.5, 0.5, 0.2166], ["Si", 0.6667, 0.8333, 0.2166], ["Si", 0.5, 1.0, 0.2166], ["Si", 0.6667, 0.3333, 0.2166], ["Si", 0.8333, 0.6667, 0.2166], ["Si", 0.8333, 0.1667, 0.2166], ["C", 0.1667, 0.6667, 0.2302], ["C", 0.3333, 0.0, 0.2302], ["C", 0.1667, 0.1667, 0.2302], ["C", 0.3333, 0.5, 0.2302], ["C", 0.5, 0.8333, 0.2302], ["C", 0.5, 0.3333, 0.2302], ["C", 0.6667, 0.6667, 0.2302], ["C", 0.8333, 0.0, 0.2302], ["C", 0.6667, 0.1667, 0.2302], ["C", 0.8333, 0.5, 0.2302], ["C", 0.0, 0.8333, 0.2302], ["C", 0.0, 0.3333, 0.2302], ["H", 0.1667, 0.6667, 0.2532], ["H", 0.3333, 0.0, 0.2532], ["H", 0.1667, 0.1667, 0.2532], ["H", 0.3333, 0.5, 0.2532], ["H", 0.5, 0.8333, 0.2532], ["H", 0.5, 0.3333, 0.2532], ["H", 0.6667, 0.6667, 0.2532], ["H", 0.8333, 0.0, 0.2532], ["H", 0.6667, 0.1667, 0.2532], ["H", 0.8333, 0.5, 0.2532], ["H", 0.0, 0.8333, 0.2532], ["H", 0.0, 0.3333, 0.2532], ["La", 0.4474, 0.6399, 0.6576], ["O", 0.9785, 0.4968, 0.9656], ["O", 0.106, 0.1904, 0.7488], ["O", 0.0191, 0.0243, 0.624], ["O", 0.1037, 0.4992, 0.6966], ["O", 0.6406, 0.6007, 0.8219], ["O", 0.151, 0.7735, 0.7148], ["La", 0.6822, 0.6649, 0.7274], ["O", 0.9965, 0.0115, 0.9629], ["O", 0.0664, 0.204, 0.8416], ["La", 0.9627, 0.8267, 0.9293], ["La", 0.1964, 0.2109, 0.9307], ["La", 0.0512, 0.4417, 0.7985], ["O", 0.6061, 0.051, 0.7404], ["O", 0.7326, 0.4752, 0.712], ["O", 0.4124, 0.843, 0.6782], ["O", 0.3144, 0.0313, 0.7539], ["La", 0.8697, 0.1328, 0.722], ["O", 0.4597, 0.8871, 0.8], ["La", 0.2368, 0.1774, 0.6582], ["O", 0.3861, 0.4161, 0.6835], ["La", 0.8577, 0.8817, 0.6585], ["O", 0.6614, 0.9703, 0.8839], ["O", 0.4446, 0.3714, 0.7514], ["O", 0.4595, 0.6622, 0.7378], ["La", 0.5715, 0.0776, 0.6524], ["La", 0.0116, 0.6421, 0.8609], ["O", 0.7665, 0.1866, 0.6836], ["La", 0.9853, 0.3281, 0.656], ["O", 0.489, 0.4754, 0.9654], ["La", 0.2192, 0.8432, 0.7923], ["La", 0.626, 0.3767, 0.8341], ["O", 0.5372, 0.0043, 0.965], ["O", 0.3198, 0.6777, 0.6238], ["O", 0.678, 0.1676, 0.8314], ["O", 0.4786, 0.196, 0.6815], ["O", 0.3766, 0.2647, 0.8395], ["La", 0.7007, 0.7713, 0.8651], ["O", 0.8325, 0.6745, 0.6274], ["La", 0.3863, 0.8345, 0.7279], ["O", 0.2994, 0.4459, 0.9056], ["O", 0.8088, 0.1491, 0.6248], ["La", 0.7788, 0.4475, 0.9287], ["O", 0.9749, 0.6142, 0.8093], ["La", 0.5079, 0.6312, 0.9346], ["La", 0.0848, 0.9508, 0.7258], ["O", 0.0876, 0.9276, 0.6767], ["O", 0.7209, 0.8695, 0.7853], ["O", 0.1094, 0.9814, 0.8032], ["La", 0.6421, 0.454, 0.6606], ["O", 0.6721, 0.3192, 0.6248], ["O", 0.8421, 0.908, 0.7132], ["O", 0.1516, 0.8313, 0.964], ["O", 0.1903, 0.6326, 0.7669], ["La", 0.8849, 0.2147, 0.8676], ["O", 0.6695, 0.8288, 0.9641], ["O", 0.225, 0.0253, 0.9056], ["O", 0.2384, 0.8672, 0.8446], ["O", 0.0618, 0.2032, 0.6882], ["O", 0.8803, 0.3093, 0.7622], ["O", 0.3331, 0.6731, 0.9626], ["O", 0.3696, 0.1657, 0.6224], ["La", 0.7818, 0.04, 0.934], ["O", 0.7175, 0.6899, 0.9079], ["O", 0.6524, 0.3187, 0.9652], ["O", 0.4578, 0.7021, 0.847], ["O", 0.9261, 0.8168, 0.8521], ["La", 0.1249, 0.5093, 0.9309], ["O", 0.1629, 0.3496, 0.9646], ["La", 0.2633, 0.2203, 0.7856], ["La", 0.1532, 0.7391, 0.6621], ["O", 0.0104, 0.5215, 0.6263], ["O", 0.176, 0.3342, 0.6262], ["La", 0.142, 0.0402, 0.8566], ["La", 0.9737, 0.5519, 0.7325], ["La", 0.4761, 0.6693, 0.7927], ["O", 0.3292, 0.1508, 0.9635], ["O", 0.5045, 0.5, 0.6249], ["La", 0.696, 0.0725, 0.7859], ["O", 0.6501, 0.8303, 0.6261], ["O", 0.1874, 0.8609, 0.6228], ["O", 0.6653, 0.6712, 0.6786], ["O", 0.2735, 0.4436, 0.802], ["La", 0.3494, 0.9695, 0.9388], ["La", 0.286, 0.4352, 0.854], ["La", 0.8719, 0.7764, 0.7995], ["O", 0.0769, 0.4641, 0.8515], ["La", 0.2592, 0.4109, 0.7219], ["O", 0.7624, 0.4523, 0.8718], ["La", 0.4757, 0.9302, 0.8507], ["La", 0.5408, 0.2401, 0.7286], ["O", 0.0239, 0.6529, 0.9113], ["O", 0.9, 0.3153, 0.9111], ["O", 0.8486, 0.1936, 0.9674], ["O", 0.8255, 0.6544, 0.9636], ["O", 0.9746, 0.0654, 0.9016], ["O", 0.9159, 0.7336, 0.7515]]}, "structure_after_r2scan": {"lattice_angstrom": [[9.228, 5.328, 0.0], [-9.228, 5.328, 0.0], [0.0, 0.0, 46.493]], "sites_fractional": [["Si", 0.0007, 0.5035, 0.5914], ["Si", 0.1691, 0.8382, 0.5889], ["Si", 0.0036, 0.0037, 0.5897], ["Si", 0.1706, 0.334, 0.5913], ["Si", 0.3266, 0.6671, 0.5892], ["Si", 0.3437, 0.1716, 0.5886], ["Si", 0.502, 0.501, 0.5894], ["Si", 0.6647, 0.8323, 0.5911], ["Si", 0.4986, 0.9993, 0.5793], ["Si", 0.6688, 0.3331, 0.59], ["Si", 0.8342, 0.6678, 0.592], ["Si", 0.8295, 0.1603, 0.5898], ["C", 0.1638, 0.6682, 0.5756], ["C", 0.3339, 0.0018, 0.5739], ["C", 0.1722, 0.1692, 0.5764], ["C", 0.3337, 0.5021, 0.5766], ["C", 0.4988, 0.8316, 0.5757], ["C", 0.5057, 0.3374, 0.5752], ["C", 0.6682, 0.6687, 0.5768], ["C", 0.8326, 0.9976, 0.5762], ["C", 0.6673, 0.1667, 0.575], ["C", 0.8342, 0.5011, 0.5772], ["C", 0.0001, 0.8345, 0.5766], ["C", 0.9996, 0.3326, 0.5781], ["Si", 0.1649, 0.6659, 0.5354], ["Si", 0.3324, 0.0002, 0.5336], ["Si", 0.1677, 0.1677, 0.5358], ["Si", 0.3326, 0.4996, 0.5358], ["Si", 0.4999, 0.832, 0.5343], ["Si", 0.5014, 0.335, 0.5352], ["Si", 0.6679, 0.6674, 0.5361], ["Si", 0.8335, 0.999, 0.5357], ["Si", 0.6674, 0.1676, 0.5341], ["Si", 0.8335, 0.5009, 0.5362], ["Si", 0.9991, 0.8326, 0.5359], ["Si", 0.0004, 0.3332, 0.5364], ["C", 0.1667, 0.5, 0.5218], ["C", 0.3333, 0.8333, 0.5218], ["C", 0.1667, 1.0, 0.5218], ["C", 0.3333, 0.3333, 0.5218], ["C", 0.5, 0.6667, 0.5218], ["C", 0.5, 0.1667, 0.5218], ["C", 0.6667, 0.5, 0.5218], ["C", 0.8333, 0.8333, 0.5218], ["C", 0.6667, 1.0, 0.5218], ["C", 0.8333, 0.3333, 0.5218], ["C", 0.0, 0.6667, 0.5218], ["C", 0.0, 0.1667, 0.5218], ["Si", 0.1667, 0.5, 0.4811], ["Si", 0.3333, 0.8333, 0.4811], ["Si", 0.1667, 1.0, 0.4811], ["Si", 0.3333, 0.3333, 0.4811], ["Si", 0.5, 0.6667, 0.4811], ["Si", 0.5, 0.1667, 0.4811], ["Si", 0.6667, 0.5, 0.4811], ["Si", 0.8333, 0.8333, 0.4811], ["Si", 0.6667, 1.0, 0.4811], ["Si", 0.8333, 0.3333, 0.4811], ["Si", 0.0, 0.6667, 0.4811], ["Si", 0.0, 0.1667, 0.4811], ["C", 0.1667, 0.6667, 0.4676], ["C", 0.3333, 0.0, 0.4676], ["C", 0.1667, 0.1667, 0.4676], ["C", 0.3333, 0.5, 0.4676], ["C", 0.5, 0.8333, 0.4676], ["C", 0.5, 0.3333, 0.4676], ["C", 0.6667, 0.6667, 0.4676], ["C", 0.8333, 0.0, 0.4676], ["C", 0.6667, 0.1667, 0.4676], ["C", 0.8333, 0.5, 0.4676], ["C", 0.0, 0.8333, 0.4676], ["C", 0.0, 0.3333, 0.4676], ["Si", 0.1667, 0.6667, 0.4269], ["Si", 0.3333, 0.0, 0.4269], ["Si", 0.1667, 0.1667, 0.4269], ["Si", 0.3333, 0.5, 0.4269], ["Si", 0.5, 0.8333, 0.4269], ["Si", 0.5, 0.3333, 0.4269], ["Si", 0.6667, 0.6667, 0.4269], ["Si", 0.8333, 0.0, 0.4269], ["Si", 0.6667, 0.1667, 0.4269], ["Si", 0.8333, 0.5, 0.4269], ["Si", 0.0, 0.8333, 0.4269], ["Si", 0.0, 0.3333, 0.4269], ["C", 1.0, 0.5, 0.4135], ["C", 0.1667, 0.8333, 0.4135], ["C", 0.0, 0.0, 0.4135], ["C", 0.1667, 0.3333, 0.4135], ["C", 0.3333, 0.6667, 0.4135], ["C", 0.3333, 0.1667, 0.4135], ["C", 0.5, 0.5, 0.4135], ["C", 0.6667, 0.8333, 0.4135], ["C", 0.5, 1.0, 0.4135], ["C", 0.6667, 0.3333, 0.4135], ["C", 0.8333, 0.6667, 0.4135], ["C", 0.8333, 0.1667, 0.4135], ["Si", 1.0, 0.5, 0.3728], ["Si", 0.1667, 0.8333, 0.3728], ["Si", 0.0, 0.0, 0.3728], ["Si", 0.1667, 0.3333, 0.3728], ["Si", 0.3333, 0.6667, 0.3728], ["Si", 0.3333, 0.1667, 0.3728], ["Si", 0.5, 0.5, 0.3728], ["Si", 0.6667, 0.8333, 0.3728], ["Si", 0.5, 1.0, 0.3728], ["Si", 0.6667, 0.3333, 0.3728], ["Si", 0.8333, 0.6667, 0.3728], ["Si", 0.8333, 0.1667, 0.3728], ["C", 0.1667, 0.6667, 0.3592], ["C", 0.3333, 0.0, 0.3592], ["C", 0.1667, 0.1667, 0.3592], ["C", 0.3333, 0.5, 0.3592], ["C", 0.5, 0.8333, 0.3592], ["C", 0.5, 0.3333, 0.3592], ["C", 0.6667, 0.6667, 0.3592], ["C", 0.8333, 0.0, 0.3592], ["C", 0.6667, 0.1667, 0.3592], ["C", 0.8333, 0.5, 0.3592], ["C", 0.0, 0.8333, 0.3592], ["C", 0.0, 0.3333, 0.3592], ["H", 0.1667, 0.6667, 0.3362], ["H", 0.3333, 0.0, 0.3362], ["H", 0.1667, 0.1667, 0.3362], ["H", 0.3333, 0.5, 0.3362], ["H", 0.5, 0.8333, 0.3362], ["H", 0.5, 0.3333, 0.3362], ["H", 0.6667, 0.6667, 0.3362], ["H", 0.8333, 0.0, 0.3362], ["H", 0.6667, 0.1667, 0.3362], ["H", 0.8333, 0.5, 0.3362], ["H", 0.0, 0.8333, 0.3362], ["H", 0.0, 0.3333, 0.3362], ["Si", 0.9947, 0.4994, 0.0014], ["Si", 0.1584, 0.8289, 0.0008], ["Si", 0.9979, 0.0001, 0.9995], ["Si", 0.167, 0.3368, 0.0003], ["Si", 0.33, 0.6691, 0.9989], ["Si", 0.334, 0.1613, 0.9989], ["Si", 0.4981, 0.4933, 0.0002], ["Si", 0.6648, 0.8286, 0.9998], ["Si", 0.5092, 0.001, 0.0002], ["Si", 0.6645, 0.3293, 0.0005], ["Si", 0.8291, 0.6606, 0.0002], ["Si", 0.8395, 0.1737, 0.0009], ["C", 0.164, 0.666, 0.0136], ["C", 0.3342, 0.9955, 0.0124], ["C", 0.1675, 0.1667, 0.0123], ["C", 0.3344, 0.5027, 0.0128], ["C", 0.4997, 0.8311, 0.0132], ["C", 0.4969, 0.3279, 0.0136], ["C", 0.6641, 0.6627, 0.0133], ["C", 0.8315, 0.9996, 0.0128], ["C", 0.6697, 0.1669, 0.0142], ["C", 0.8289, 0.497, 0.0146], ["C", 0.9951, 0.8322, 0.0136], ["C", 0.0029, 0.3367, 0.0147], ["Si", 0.1665, 0.6665, 0.0541], ["Si", 0.3338, 0.9991, 0.0537], ["Si", 0.167, 0.1667, 0.0536], ["Si", 0.3336, 0.5009, 0.0537], ["Si", 0.4998, 0.8326, 0.0539], ["Si", 0.4991, 0.3321, 0.0541], ["Si", 0.6661, 0.6658, 0.054], ["Si", 0.8328, 0.9997, 0.0538], ["Si", 0.6672, 0.1667, 0.0544], ["Si", 0.8322, 0.4993, 0.0545], ["Si", 0.9988, 0.8331, 0.0541], ["Si", 0.0006, 0.334, 0.0546], ["C", 0.1667, 0.5, 0.0676], ["C", 0.3333, 0.8333, 0.0676], ["C", 0.1667, 1.0, 0.0676], ["C", 0.3333, 0.3333, 0.0676], ["C", 0.5, 0.6667, 0.0676], ["C", 0.5, 0.1667, 0.0676], ["C", 0.6667, 0.5, 0.0676], ["C", 0.8333, 0.8333, 0.0676], ["C", 0.6667, 1.0, 0.0676], ["C", 0.8333, 0.3333, 0.0676], ["C", 0.0, 0.6667, 0.0676], ["C", 0.0, 0.1667, 0.0676], ["Si", 0.1667, 0.5, 0.1083], ["Si", 0.3333, 0.8333, 0.1083], ["Si", 0.1667, 1.0, 0.1083], ["Si", 0.3333, 0.3333, 0.1083], ["Si", 0.5, 0.6667, 0.1083], ["Si", 0.5, 0.1667, 0.1083], ["Si", 0.6667, 0.5, 0.1083], ["Si", 0.8333, 0.8333, 0.1083], ["Si", 0.6667, 1.0, 0.1083], ["Si", 0.8333, 0.3333, 0.1083], ["Si", 0.0, 0.6667, 0.1083], ["Si", 0.0, 0.1667, 0.1083], ["C", 0.1667, 0.6667, 0.1219], ["C", 0.3333, 0.0, 0.1219], ["C", 0.1667, 0.1667, 0.1219], ["C", 0.3333, 0.5, 0.1219], ["C", 0.5, 0.8333, 0.1219], ["C", 0.5, 0.3333, 0.1219], ["C", 0.6667, 0.6667, 0.1219], ["C", 0.8333, 0.0, 0.1219], ["C", 0.6667, 0.1667, 0.1219], ["C", 0.8333, 0.5, 0.1219], ["C", 0.0, 0.8333, 0.1219], ["C", 0.0, 0.3333, 0.1219], ["Si", 0.1667, 0.6667, 0.1625], ["Si", 0.3333, 0.0, 0.1625], ["Si", 0.1667, 0.1667, 0.1625], ["Si", 0.3333, 0.5, 0.1625], ["Si", 0.5, 0.8333, 0.1625], ["Si", 0.5, 0.3333, 0.1625], ["Si", 0.6667, 0.6667, 0.1625], ["Si", 0.8333, 0.0, 0.1625], ["Si", 0.6667, 0.1667, 0.1625], ["Si", 0.8333, 0.5, 0.1625], ["Si", 0.0, 0.8333, 0.1625], ["Si", 0.0, 0.3333, 0.1625], ["C", 1.0, 0.5, 0.1759], ["C", 0.1667, 0.8333, 0.1759], ["C", 0.0, 0.0, 0.1759], ["C", 0.1667, 0.3333, 0.1759], ["C", 0.3333, 0.6667, 0.1759], ["C", 0.3333, 0.1667, 0.1759], ["C", 0.5, 0.5, 0.1759], ["C", 0.6667, 0.8333, 0.1759], ["C", 0.5, 1.0, 0.1759], ["C", 0.6667, 0.3333, 0.1759], ["C", 0.8333, 0.6667, 0.1759], ["C", 0.8333, 0.1667, 0.1759], ["Si", 1.0, 0.5, 0.2166], ["Si", 0.1667, 0.8333, 0.2166], ["Si", 0.0, 0.0, 0.2166], ["Si", 0.1667, 0.3333, 0.2166], ["Si", 0.3333, 0.6667, 0.2166], ["Si", 0.3333, 0.1667, 0.2166], ["Si", 0.5, 0.5, 0.2166], ["Si", 0.6667, 0.8333, 0.2166], ["Si", 0.5, 1.0, 0.2166], ["Si", 0.6667, 0.3333, 0.2166], ["Si", 0.8333, 0.6667, 0.2166], ["Si", 0.8333, 0.1667, 0.2166], ["C", 0.1667, 0.6667, 0.2302], ["C", 0.3333, 0.0, 0.2302], ["C", 0.1667, 0.1667, 0.2302], ["C", 0.3333, 0.5, 0.2302], ["C", 0.5, 0.8333, 0.2302], ["C", 0.5, 0.3333, 0.2302], ["C", 0.6667, 0.6667, 0.2302], ["C", 0.8333, 0.0, 0.2302], ["C", 0.6667, 0.1667, 0.2302], ["C", 0.8333, 0.5, 0.2302], ["C", 0.0, 0.8333, 0.2302], ["C", 0.0, 0.3333, 0.2302], ["H", 0.1667, 0.6667, 0.2532], ["H", 0.3333, 0.0, 0.2532], ["H", 0.1667, 0.1667, 0.2532], ["H", 0.3333, 0.5, 0.2532], ["H", 0.5, 0.8333, 0.2532], ["H", 0.5, 0.3333, 0.2532], ["H", 0.6667, 0.6667, 0.2532], ["H", 0.8333, 0.0, 0.2532], ["H", 0.6667, 0.1667, 0.2532], ["H", 0.8333, 0.5, 0.2532], ["H", 0.0, 0.8333, 0.2532], ["H", 0.0, 0.3333, 0.2532], ["La", 0.4281, 0.6138, 0.657], ["O", 0.9813, 0.5018, 0.9668], ["O", 0.0832, 0.1598, 0.7487], ["O", 0.0084, 0.0172, 0.6245], ["O", 0.0975, 0.4768, 0.6956], ["O", 0.6189, 0.553, 0.8153], ["O", 0.1355, 0.7466, 0.7137], ["La", 0.6655, 0.639, 0.7267], ["O", 0.9964, 0.0034, 0.9638], ["O", 0.0459, 0.1575, 0.8423], ["La", 0.9459, 0.8166, 0.9309], ["La", 0.1905, 0.1939, 0.9326], ["La", 0.0204, 0.4042, 0.7976], ["O", 0.5859, 0.0183, 0.7398], ["O", 0.7153, 0.4483, 0.7113], ["O", 0.4051, 0.8225, 0.6778], ["O", 0.2968, 0.0026, 0.755], ["La", 0.8528, 0.1051, 0.7212], ["O", 0.4393, 0.8433, 0.799], ["La", 0.2186, 0.146, 0.657], ["O", 0.3707, 0.3844, 0.6827], ["La", 0.8418, 0.856, 0.6578], ["O", 0.6264, 0.9092, 0.8855], ["O", 0.4264, 0.3388, 0.7524], ["O", 0.4366, 0.6264, 0.7362], ["La", 0.5674, 0.0567, 0.652], ["La", 0.9838, 0.6024, 0.8617], ["O", 0.7537, 0.1643, 0.683], ["La", 0.9784, 0.3106, 0.6552], ["O", 0.4937, 0.4785, 0.9648], ["La", 0.2007, 0.8056, 0.7917], ["La", 0.602, 0.3354, 0.831], ["O", 0.531, 0.0049, 0.9647], ["O", 0.3194, 0.6795, 0.6237], ["O", 0.6611, 0.1235, 0.8312], ["O", 0.4643, 0.1635, 0.6816], ["O", 0.3573, 0.227, 0.8381], ["La", 0.6643, 0.6786, 0.8657], ["O", 0.8331, 0.6695, 0.6272], ["La", 0.3698, 0.8029, 0.7267], ["O", 0.2747, 0.4256, 0.9051], ["O", 0.8006, 0.1405, 0.6243], ["La", 0.7361, 0.4502, 0.9284], ["O", 0.9513, 0.5796, 0.81], ["La", 0.4722, 0.6205, 0.9352], ["La", 0.0678, 0.9209, 0.7253], ["O", 0.0724, 0.9018, 0.6762], ["O", 0.6979, 0.8261, 0.7826], ["O", 0.094, 0.9436, 0.8037], ["La", 0.6108, 0.4206, 0.6604], ["O", 0.672, 0.3123, 0.6247], ["O", 0.8271, 0.8813, 0.7129], ["O", 0.1396, 0.8256, 0.9653], ["O", 0.1604, 0.5928, 0.7661], ["La", 0.8596, 0.1605, 0.8677], ["O", 0.6608, 0.8208, 0.9641], ["O", 0.199, 0.9967, 0.9066], ["O", 0.2175, 0.8217, 0.8459], ["O", 0.046, 0.177, 0.6875], ["O", 0.8517, 0.2772, 0.7614], ["O", 0.3266, 0.6802, 0.9631], ["O", 0.3751, 0.1714, 0.6225], ["La", 0.7463, 0.028, 0.9349], ["O", 0.6929, 0.6562, 0.9125], ["O", 0.6566, 0.3181, 0.9658], ["O", 0.4363, 0.6488, 0.845], ["O", 0.9019, 0.7862, 0.8532], ["La", 0.0506, 0.4283, 0.9312], ["O", 0.1679, 0.3473, 0.9649], ["La", 0.2411, 0.184, 0.785], ["La", 0.1453, 0.7242, 0.6602], ["O", 0.0089, 0.5139, 0.6267], ["O", 0.177, 0.3329, 0.6266], ["La", 0.1315, 0.0018, 0.856], ["La", 0.9561, 0.5228, 0.7307], ["La", 0.4534, 0.6207, 0.791], ["O", 0.3306, 0.1412, 0.9634], ["O", 0.5022, 0.4967, 0.6244], ["La", 0.6728, 0.0283, 0.7848], ["O", 0.6442, 0.8277, 0.6262], ["O", 0.1947, 0.8679, 0.623], ["O", 0.6451, 0.6465, 0.6782], ["O", 0.242, 0.4038, 0.8019], ["La", 0.3294, 0.9332, 0.9389], ["La", 0.2515, 0.3928, 0.8538], ["La", 0.8533, 0.7438, 0.7991], ["O", 0.0398, 0.4166, 0.8516], ["La", 0.2407, 0.3793, 0.721], ["O", 0.7063, 0.4642, 0.8691], ["La", 0.4579, 0.8762, 0.8504], ["La", 0.5276, 0.2118, 0.7284], ["O", 0.9858, 0.6194, 0.9111], ["O", 0.8267, 0.2778, 0.9072], ["O", 0.8622, 0.1971, 0.966], ["O", 0.8242, 0.6508, 0.9651], ["O", 0.9599, 0.0796, 0.9059], ["O", 0.9031, 0.7038, 0.7513]]}, "definitions": "The barrier for holes is the channel's valence edge less the insulator's, and that for electrons is the insulator's conduction edge less the channel's. By our own rule, the glass's valence edge passes over one filled level for every 20 anions, which in oxides usually puts it 0.2 to 0.7 eV under the highest, and with nitrogen can put it further. Its conduction edge passes over up to as many empty levels that are spread over fewer than ten atoms.", "notes_on_the_results": {"known_limit": "Against 12 measured cases on GaN and SiC, ten of this method's conduction edges were within about 0.8 eV, as often high as low. MgO's was about 3 eV too low, and that of an oxide of Al and Ti 1.5 eV too high. So a change in the barrier for electrons between insulators was no better than predicting none. "}, "run_times": ["r²SCAN and HSE06 on the channel's crystal (8 atoms): 8 s on 16 vCPUs (Intel Xeon).", "melt, quench and vibrations of the glass with PET-MAD, 6 runs (90 atoms): 837 to 2,904 s each on 4 vCPUs (AMD EPYC, Intel Xeon).", "r²SCAN relaxation of the glass in the DFT code, 6 runs (90 atoms): 275 to 450 s each on 16 vCPUs (AMD EPYC, Intel Xeon).", "levels of the glass in the DFT code, once with HSE06 and twice with dielectric-dependent PBE0, 6 runs (90 atoms): 260 to 976 s each on 16 vCPUs (AMD EPYC, Intel Xeon).", "melt and quench of the insulator on the channel with PET-MAD, 10 runs (265 atoms): 684 to 1,823 s each on 16 vCPUs (AMD EPYC, Intel Xeon).", "r²SCAN relaxation of the stack in the DFT code, 10 runs (361 atoms): 187 to 464 s each on 16 vCPUs (AMD EPYC, Intel Xeon)."]}